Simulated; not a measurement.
{"material": "amorphous SiO₂/largely crystalline HfO₂ with an oxide layer of 75% Ti and 25% Tc", "family": "dipole layers between amorphous silica and largely crystalline hafnia", "design": {"dopant": "Tc", "codopant": "Ti", "share": 75}, "added_cations_1e14_per_cm2": {"Tc": 1.81, "Ti": 5.44}, "method": "Learned potentials made this structure. NEP89 quenched the two films, and PET-MAD relaxed them, and then, with every mass set to 25 u, melted the middle of the stack at 5000 K, held it at 3200 K for 4.5 ps, cooled it to 1400 K in 9 ps and then to 100 K, and relaxed it. r²SCAN at 500 eV (PAW, Γ point, dipole correction) then relaxed it for up to 12 steps, towards 0.12 eV/Å. Atoms tagged 0 stayed where the potentials put them, and those tagged 2 moved as one body. The undoped stacks' and crystalline oxides' values were calculated beforehand in the DFT code, with the same PAW files. A threshold shift is the vacuum step of a blank, which is the same stack with a layer of HfO₂, less this stack's. In trials with Tc alone, no chain of bonds joined the silica to the hafnia in 8 of 11 cells. The shift of such a cell is that of two separate faces with the oxide between them, and not of a bonded gate stack.", "check_against_measurements": "This method missed its check: for six elements, differences between mean shifts were 0.32 V off, where 0.25 was allowed and predicting no change gives 0.44. That supports a large change's direction, and not its size. The other quantities are unchecked. No measured shift was compared for Tc. Measured with Ti alone, in other stacks: about +0.25 V for 1 nm of its oxide (Maeng et al., Applied Physics Letters 96, 082905, 2010).", "limits": "There is no silicon channel, gate metal or fixed charge, and the layer was put at the interface by hand. The potentials have no explicit long-range electrostatics. PET-MAD's energies favour large dipoles more than r²SCAN's do, so it probably exaggerates differences between layers. The slab's free faces can set its gap. The melt's height is fixed by an assumed volume for each oxide, which the added thickness mostly repeats.", "note": "This is one small glass. Its step scatters from glass to glass by 0.6 to 1.2 V, depending on the layer, so only the mean of many is a prediction. A state's shares are as the DFT code divides it among the atoms, and another division would give other shares.", "zero_of_the_shifts": "The blank only adds HfO₂ to HfO₂, which should shift nothing, yet its vacuum step lies 0.26 ± 0.05 V from that of the stack with no layer, for an unknown cause. So the zero of these shifts is unsure by about that much, and those from the blank were mostly more negative than the measured ones.", "threshold_shift_of_all_cells_V": {"mean": -0.349, "standard_error": 0.079, "cells": 114, "mean_from_the_stack_with_no_layer": -0.101}, "r2SCAN": {"vacuum_step_hafnia_less_silica_eV": -0.962, "slab_gap_eV": 0.335, "highest_filled_state_shares": {"Si": 0.0, "O": 0.94, "Hf": 0.06, "Ti": 0.0, "Tc": 0.0}, "lowest_empty_state_shares": {"Si": 0.0, "O": 0.46, "Hf": 0.03, "Ti": 0.01, "Tc": 0.5}, "threshold_shift_V": -1.44, "largest_force_left_eV_per_angstrom": 0.383, "dopants": {"Tc": {"effective_coordination_number": 3.97, "oxygen_bond_angstrom": 1.749, "share_of_its_oxygens_on_Si": 0.3, "share_of_its_oxygens_on_Hf": 0.6}, "Ti": {"effective_coordination_number": 4.5, "oxygen_bond_angstrom": 1.889, "share_of_its_oxygens_on_Si": 0.33, "share_of_its_oxygens_on_Hf": 0.52}}, "Si_O_Si_bridges": 40, "oxygens_on_one_Si": 16, "O_O_bonds": 0}, "structure_from_the_learned_potentials": {"cell_angstrom": [10.5, 10.5, 30.0], "elements": "Si O O O O O Si Si Si O O Si O O O O Si O Si O O Si Si O O O Si O O Si O O Si Si O Si O Si O O Si Si Si O O O O O Si O O O O O O O O O Si O O O Si O Si O Si O O O Si O Hf Hf Hf O O O O O O O O O O O O Hf Hf Hf O O Hf Hf Hf O Hf Hf O Hf Hf O O O O O Hf O O O Hf Hf O Hf O O O Hf O Hf O O O O O O O O Hf O O O O O O Hf Hf Hf O Hf O O O O O O O O O O O Ti O O Tc Ti Ti Tc O O Ti O O O O O O Ti O Ti O", "tags": "111000101110100101011000000101000111100011001001010100101011011010010101222211222112211111121122212121211122111121112212211112222212212122211122111111111111111111111111111", "positions_angstrom": [[9.678, 4.446, 11.438], [9.123, 5.058, 10.054], [4.6, 9.491, 10.061], [1.648, 9.165, 5.874], [3.771, 7.743, 5.496], [7.476, 1.032, 6.137], [4.128, 9.621, 13.682], [8.667, 5.42, 8.55], [9.486, 0.747, 16.375], [1.155, 1.177, 12.63], [5.364, 3.414, 11.843], [5.131, 8.196, 6.283], [0.951, 9.156, 15.289], [7.151, 5.95, 8.43], [3.136, 3.356, 7.44], [7.045, 9.794, 10.711], [9.757, 3.975, 6.528], [8.507, 3.592, 12.119], [4.71, 3.02, 7.412], [5.666, 9.781, 13.209], [2.0, 4.442, 9.517], [0.182, 9.459, 6.49], [2.316, 7.725, 6.193], [6.136, 0.165, 8.159], [9.752, 8.157, 6.153], [8.655, 4.036, 7.717], [6.038, 0.501, 6.6], [2.152, 9.917, 10.7], [9.465, 2.635, 5.723], [2.146, 3.843, 11.033], [4.958, 1.707, 6.474], [1.26, 6.576, 5.773], [10.224, 6.617, 6.338], [3.378, 8.888, 10.887], [3.938, 8.492, 14.928], [4.758, 2.582, 10.562], [4.011, 5.904, 14.316], [5.891, 5.716, 7.442], [1.317, 1.88, 8.741], [0.708, 3.971, 7.245], [5.865, 10.416, 9.758], [3.104, 7.043, 14.934], [0.189, 0.71, 8.9], [9.818, 6.382, 7.909], [9.726, 7.506, 14.03], [0.458, 9.828, 8.066], [9.933, 0.17, 5.774], [2.909, 4.648, 12.191], [9.016, 1.282, 6.491], [2.747, 1.626, 16.507], [6.062, 6.858, 6.268], [10.368, 0.381, 10.459], [9.345, 1.273, 8.111], [4.539, 5.926, 8.333], [3.313, 7.441, 10.156], [2.402, 7.455, 7.803], [7.85, 2.704, 14.813], [9.585, 5.311, 5.6], [0.934, 10.464, 11.63], [3.133, 2.541, 10.771], [4.741, 8.423, 7.854], [3.52, 8.68, 12.476], [0.614, 8.356, 13.964], [5.104, 2.772, 8.956], [6.995, 10.123, 12.335], [5.697, 9.625, 5.777], [1.774, 3.389, 8.31], [0.56, 3.609, 11.361], [5.662, 4.224, 6.842], [2.776, 7.062, 16.524], [3.788, 7.325, 8.61], [5.482, 1.165, 10.704], [4.468, 4.548, 24.064], [7.968, 9.801, 24.082], [6.218, 1.884, 22.967], [7.968, 0.769, 22.69], [6.205, 7.754, 20.771], [8.179, 6.837, 18.96], [6.22, 8.507, 24.451], [4.469, 3.296, 22.479], [7.972, 8.55, 22.497], [7.382, 1.131, 12.653], [2.514, 9.797, 20.452], [6.216, 5.696, 24.496], [6.215, 0.45, 24.503], [8.836, 1.723, 17.514], [7.764, 9.972, 19.035], [2.398, 5.877, 18.525], [8.13, 8.346, 20.299], [7.069, 9.599, 17.174], [9.942, 9.746, 20.257], [4.468, 0.768, 22.682], [9.538, 0.939, 19.247], [1.105, 3.261, 20.296], [4.468, 9.803, 24.079], [0.968, 0.77, 22.683], [0.968, 4.55, 24.069], [2.866, 0.656, 19.008], [4.47, 8.548, 22.495], [4.29, 8.413, 20.388], [7.966, 4.548, 24.067], [5.757, 4.83, 19.339], [2.718, 0.453, 24.5], [4.099, 2.314, 18.524], [3.977, 7.197, 18.752], [8.35, 10.244, 15.802], [2.72, 7.138, 22.976], [9.714, 3.256, 24.442], [9.814, 2.227, 20.749], [4.593, 9.812, 19.002], [4.713, 3.341, 20.291], [4.176, 8.678, 17.218], [9.721, 8.509, 24.452], [0.964, 8.435, 20.472], [0.388, 5.442, 16.554], [7.271, 6.48, 12.411], [7.969, 6.024, 22.684], [9.717, 1.887, 22.971], [9.786, 7.302, 20.922], [9.72, 7.14, 22.977], [2.72, 5.697, 24.497], [2.808, 2.073, 20.784], [2.394, 9.632, 17.661], [2.827, 4.514, 19.918], [1.028, 1.673, 18.955], [2.719, 3.257, 24.435], [0.963, 3.296, 22.485], [9.719, 0.452, 24.504], [2.718, 1.886, 22.965], [7.968, 3.297, 22.482], [8.1, 9.041, 12.904], [9.718, 5.697, 24.497], [0.97, 6.021, 22.683], [1.049, 7.457, 18.648], [0.968, 8.547, 22.495], [1.73, 1.822, 14.417], [0.968, 9.803, 24.078], [6.219, 7.139, 22.975], [6.217, 3.255, 24.436], [0.041, 5.341, 14.584], [6.02, 2.082, 20.86], [5.571, 2.636, 16.35], [4.469, 6.022, 22.678], [2.718, 8.509, 24.449], [3.532, 3.177, 14.679], [1.653, 7.027, 14.096], [3.302, 0.416, 14.033], [0.908, 3.672, 14.247], [9.955, 5.737, 12.434], [9.706, 7.647, 16.998], [3.218, 4.442, 17.166], [6.616, 5.886, 18.127], [9.118, 7.698, 10.822], [0.418, 4.885, 19.122], [8.674, 7.367, 12.39], [7.209, 2.874, 13.139], [0.65, 8.692, 17.081], [3.943, 2.92, 16.664], [6.184, 7.823, 17.43], [8.594, 5.228, 14.858], [7.336, 4.29, 15.676], [6.094, 4.221, 14.054], [0.554, 9.147, 12.57], [2.643, 7.228, 20.886], [8.238, 4.855, 17.469], [10.284, 10.257, 17.528], [5.354, 10.174, 16.552], [4.31, 4.329, 13.438], [5.984, 5.291, 16.551], [9.718, 5.898, 17.931], [0.092, 1.303, 15.381]]}, "structure_after_r2SCAN": {"cell_angstrom": [10.5, 10.5, 30.0], "elements": "Si O O O O O Si Si Si O O Si O O O O Si O Si O O Si Si O O O Si O O Si O O Si Si O Si O Si O O Si Si Si O O O O O Si O O O O O O O O O Si O O O Si O Si O Si O O O Si O Hf Hf Hf O O O O O O O O O O O O Hf Hf Hf O O Hf Hf Hf O Hf Hf O Hf Hf O O O O O Hf O O O Hf Hf O Hf O O O Hf O Hf O O O O O O O O Hf O O O O O O Hf Hf Hf O Hf O O O O O O O O O O O Ti O O Tc Ti Ti Tc O O Ti O O O O O O Ti O Ti O", "tags": "111000101110100101011000000101000111100011001001010100101011011010010101222211222112211111121122212121211122111121112212211112222212212122211122111111111111111111111111111", "positions_angstrom": [[9.836, 4.559, 11.417], [9.189, 5.098, 10.044], [4.946, 9.261, 10.157], [1.648, 9.165, 5.874], [3.771, 7.743, 5.496], [7.476, 1.032, 6.137], [4.361, 9.793, 13.547], [8.667, 5.42, 8.55], [9.614, 1.153, 16.136], [1.36, 1.263, 12.538], [5.497, 3.44, 11.753], [5.131, 8.196, 6.283], [1.141, 9.358, 15.138], [7.151, 5.95, 8.43], [3.136, 3.356, 7.44], [7.305, 10.005, 10.608], [9.757, 3.975, 6.528], [8.698, 3.723, 12.149], [4.71, 3.02, 7.412], [5.896, 9.815, 13.046], [2.053, 4.474, 9.478], [0.182, 9.459, 6.49], [2.316, 7.725, 6.193], [6.136, 0.165, 8.159], [9.752, 8.157, 6.153], [8.655, 4.036, 7.717], [6.038, 0.501, 6.6], [2.422, 10.083, 10.592], [9.465, 2.635, 5.723], [2.279, 3.946, 11.004], [4.958, 1.707, 6.474], [1.26, 6.576, 5.773], [10.224, 6.617, 6.338], [3.539, 8.939, 10.844], [4.181, 8.706, 14.809], [4.803, 2.575, 10.551], [4.367, 6.121, 14.061], [5.891, 5.716, 7.442], [1.317, 1.88, 8.741], [0.708, 3.971, 7.245], [5.974, 10.419, 9.756], [3.446, 7.212, 14.736], [0.189, 0.71, 8.9], [9.818, 6.382, 7.909], [9.994, 7.638, 13.958], [0.458, 9.828, 8.066], [9.933, 0.17, 5.774], [3.115, 4.792, 12.072], [9.016, 1.282, 6.491], [2.961, 1.785, 16.289], [6.062, 6.858, 6.268], [10.478, 0.375, 10.461], [9.345, 1.273, 8.111], [4.539, 5.926, 8.333], [3.289, 7.504, 10.143], [2.402, 7.455, 7.803], [8.168, 2.778, 14.793], [9.585, 5.311, 5.6], [1.166, 10.557, 11.529], [3.19, 2.594, 10.793], [4.741, 8.423, 7.854], [3.632, 8.818, 12.443], [0.883, 8.488, 13.842], [5.104, 2.772, 8.956], [7.229, 10.231, 12.235], [5.697, 9.625, 5.777], [1.774, 3.389, 8.31], [0.706, 3.715, 11.389], [5.662, 4.224, 6.842], [3.182, 7.164, 16.324], [3.788, 7.325, 8.61], [5.392, 1.096, 10.695], [4.582, 4.93, 23.887], [8.082, 10.183, 23.905], [6.332, 2.266, 22.79], [8.082, 1.151, 22.512], [6.316, 8.106, 20.582], [8.304, 7.102, 18.871], [6.334, 8.888, 24.274], [4.583, 3.677, 22.302], [8.086, 8.932, 22.32], [7.597, 1.22, 12.603], [2.602, 10.135, 20.25], [6.33, 6.078, 24.319], [6.329, 0.832, 24.326], [9.049, 2.144, 17.304], [7.948, 10.121, 18.696], [2.427, 6.173, 18.105], [8.236, 8.704, 20.168], [7.616, 9.378, 16.88], [10.057, 10.108, 20.063], [4.582, 1.15, 22.505], [9.686, 1.303, 19.045], [1.236, 3.601, 20.102], [4.581, 10.184, 23.902], [1.082, 1.151, 22.506], [1.082, 4.932, 23.892], [2.97, 0.889, 18.79], [4.584, 8.93, 22.318], [4.392, 8.717, 20.197], [8.08, 4.93, 23.89], [5.876, 5.098, 19.206], [2.832, 0.834, 24.323], [4.286, 2.541, 18.324], [3.973, 7.516, 18.607], [8.59, 10.566, 15.559], [2.834, 7.52, 22.799], [9.828, 3.638, 24.265], [9.945, 2.593, 20.533], [4.697, 10.117, 18.788], [4.8, 3.648, 20.177], [4.454, 8.904, 17.058], [9.835, 8.891, 24.275], [1.068, 8.752, 20.304], [0.759, 5.925, 16.506], [7.52, 6.581, 12.372], [8.082, 6.406, 22.507], [9.831, 2.269, 22.794], [9.895, 7.659, 20.733], [9.833, 7.521, 22.8], [2.834, 6.079, 24.32], [2.942, 2.45, 20.597], [2.525, 9.871, 17.433], [2.933, 4.762, 19.446], [1.173, 2.0, 18.766], [2.833, 3.639, 24.258], [1.077, 3.678, 22.308], [9.833, 0.834, 24.327], [2.832, 2.267, 22.788], [8.081, 3.678, 22.305], [8.346, 9.137, 12.797], [9.832, 6.079, 24.32], [1.084, 6.403, 22.506], [1.083, 7.802, 18.412], [1.082, 8.929, 22.318], [1.984, 2.022, 14.254], [1.082, 10.185, 23.901], [6.333, 7.521, 22.798], [6.331, 3.636, 24.259], [0.348, 5.57, 14.585], [6.121, 2.399, 20.656], [5.788, 2.814, 16.148], [4.583, 6.403, 22.501], [2.832, 8.891, 24.272], [3.81, 3.326, 14.48], [1.94, 7.192, 13.983], [3.607, 0.634, 13.878], [1.237, 3.926, 14.223], [10.17, 5.893, 12.347], [9.578, 8.111, 16.862], [3.525, 4.621, 16.876], [6.798, 6.061, 18.0], [9.213, 7.747, 10.694], [0.496, 5.274, 18.998], [8.917, 7.475, 12.304], [7.446, 2.944, 13.156], [0.721, 9.07, 16.927], [4.164, 3.048, 16.54], [6.28, 7.808, 17.32], [8.906, 5.337, 14.796], [7.657, 4.4, 15.637], [6.373, 4.29, 13.972], [0.786, 9.206, 12.415], [2.728, 7.598, 20.743], [8.528, 5.143, 17.378], [10.432, 10.636, 17.332], [5.893, 10.114, 16.374], [4.585, 4.455, 13.27], [6.279, 5.354, 16.414], [9.809, 6.329, 17.926], [0.337, 1.595, 15.218]]}, "run_times": ["melt and quench of 2 cells with the learned potential PET-MAD, 64 runs (171 atoms): 2,274 to 5,690 s each on 4 vCPUs (AMD EPYC, Intel Xeon).", "r²SCAN relaxation, 128 runs (171 atoms): 137 to 883 s each on 16 vCPUs (AMD EPYC, Intel Xeon).", "HSE06 single point, 3 runs (171 atoms): 1,009 to 1,162 s each on 16 vCPUs (AMD EPYC)."]}